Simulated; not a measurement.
{"formula": "SbPS", "space_group": "P1", "property": "relaxed structure and formation energy", "method": {"name": "r²SCAN+rVV10", "program": "dft", "known_error": "On layered crystals in our tests, it missed measured formation enthalpies by 0.08 eV per atom and volumes by 1.9% on average. Its competing phases and elements may have used any of our builds. Put on one zero, their energies agreed within 0.13 meV per atom in nine of ten, but about one magnetic run in fifty ended in another state."}, "notes": ["A learned potential took the relaxation's first steps, and DFT finished it. No distortion of lower symmetry was looked for, except any that an order of spins or orbitals brings, so the crystal may be unstable against one.", "The values with spin–orbit coupling rest on a further run, with no atom moved. All the others leave it out.", "The hull is built from a list of measured and predicted phases of these elements, in the same method. Most of those were relaxed by a learned potential and then loosely by DFT, which in a few left the potential's cell as it was.", "A label such as Sb1 counts that element's sites, in the structure's order.", "Our list of phases has no other structure of this formula, so none was compared.", "Without spin–orbit coupling, a narrow gap in r²SCAN+rVV10 of a compound of Sb, Te, Hg or Tl can be too wide as well as too narrow.", "With spin–orbit coupling a gap in r²SCAN+rVV10 is usually too narrow, so it needn't be nearer the real one than the gap without."], "structure": {"cell": {"a": 4.489, "b": 5.97, "c": 6.782, "alpha": 107.88, "beta": 91.25, "gamma": 112.28}, "sites": [["Sb", "1a", 0, 0, 0], ["Sb", "1a", 0.4163, 0.5598, 0.733], ["P", "1a", 0.0451, 0.5843, 0.0148], ["P", "1a", 0.4381, 0.703, 0.2799], ["S", "1a", 0.1951, 0.7753, 0.542], ["S", "1a", 0.7427, 0.0888, 0.3142]], "relaxed_in": "r²SCAN+rVV10", "before_relaxation": {"source": "a calculated one from the Alexandria database", "space_group": "P1", "cell": {"a": 4.643, "b": 6.217, "c": 6.812, "alpha": 106.98, "beta": 91.11, "gamma": 110.61}, "sites": [["Sb", "1a", 0, 0, 0], ["Sb", "1a", 0.4438, 0.5841, 0.7439], ["P", "1a", 0.0778, 0.6106, 0.0241], ["P", "1a", 0.4569, 0.7206, 0.2835], ["S", "1a", 0.2166, 0.7836, 0.5457], ["S", "1a", 0.7455, 0.0844, 0.3139]]}}, "values": {"formation_energy_eV_per_atom": -0.061, "energy_above_hull_meV_per_atom": 116, "cohesive_energy_eV_per_atom": 3.2, "band_gap_eV": 1.17, "gap_is_direct": false, "least_direct_gap_eV": 1.38, "density_g_per_cm3": 3.88, "volume_Å3_per_atom": 26.35, "magnetic_order": "none", "formation_energy_with_spin_orbit_eV_per_atom": -0.058, "band_gap_with_spin_orbit_eV": 1.05, "least_direct_gap_with_spin_orbit_eV": 1.31, "dimensions_of_bonding": 2, "is_polar": true, "nearest_neighbours_Å": {"P–S": 2.12, "P–P": 2.23, "Sb–S": 2.46}, "neighbours": {"Sb1": "2 S at 2.46 and 3.27 Å, 1 P at 2.60 Å and 1 Sb at 2.95 Å [SbS₂P, with angles of 78, 98 and 168°; 1 more S at 3.69 Å]", "Sb2": "1 S at 2.50 Å, 2 P at 2.57 and 3.30 Å and 1 Sb at 2.95 Å [SbSP₂, with angles of 94, 99 and 148°; 1 more P at 3.43 Å]", "P1": "1 P at 2.23 Å and 4 Sb (2 at 2.57 to 2.60 and 2 at 3.30 to 3.39 Å)", "P2": "2 S at 2.12 Å and 1 P at 2.23 Å", "S1": "1 P at 2.12 Å and 2 Sb at 2.50 and 3.27 Å", "S2": "1 P at 2.12 Å and 1 Sb at 2.46 Å (P–S–Sb 98°)"}, "lowest_mixture_of_other_formulas": [{"formula": "Sb2S3", "space_group": "Pnma", "share_of_atoms": 0.556, "formation_energy_eV_per_atom": -0.319, "structure_is_from": "the Materials Project"}, {"formula": "P", "share_of_atoms": 0.333}, {"formula": "Sb", "share_of_atoms": 0.111}], "energy_above_that_mixture_meV_per_atom": 116}, "notes_on_the_results": {"notes": ["The strongest bonds, judged by their lengths, form layers, and the shortest contact between those is Sb–P at 3.39 Å.", "The formation energy is relative to rhombohedral Sb, black P (measured enthalpies usually start from red P or else from white P, which lies higher) and orthorhombic S₈.", "No moments survive from a start with parallel spins.", "The band gap is indirect, from a point near k = (0.49, −0.3, 0) to a point near k = (0.02, −0.48, 0.17). The least direct gap lies at a point near k = (0.49, −0.37, 0). Here k is in the reciprocal axes of the conventional cell."]}, "run_times": {"relaxation_and_ground_state": ["The learned potential PET-MAD, first guess at the structure, which DFT may not use (6 atoms): 15 s on 4 vCPUs (AMD EPYC).", "r²SCAN+rVV10 single point, 2 runs (6 atoms): 7 s (48 k-points) and 14 s (60 k-points, spin-polarised) on 4 vCPUs (AMD EPYC).", "r²SCAN+rVV10 relaxation, 2 runs (6 atoms): 15 s (60 k-points, 12 steps) and 28 s (252 k-points, 10 steps) on 16 vCPUs (AMD EPYC).", "r²SCAN+rVV10 single point with band energies (6 atoms, 60 k-points, bands at 219 k-points): 8 s on 16 vCPUs (AMD EPYC).", "r²SCAN+rVV10 single point with band energies, 3 runs (6 atoms, 60 k-points): from 12 s (bands at 30 k-points) to 15 s (bands at 71 k-points) on 4 vCPUs (AMD EPYC), summing to 39 s.", "r²SCAN+rVV10+SOC single point with band energies, 2 runs (6 atoms, 48 k-points): 9 s (bands at 14 k-points) and 13 s (with a search for the band edges over many further k-points) on 16 vCPUs (AMD EPYC).", "Together these used 24 vCPU-minutes."]}}